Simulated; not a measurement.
{"formula": "BaNiGe", "space_group": "Pnma", "property": "surface energy and work function", "of": {"face": "(0 0 1)", "termination": "Ba, with Ge at 0.36 Å beneath it as cut"}, "method": {"name": "r²SCAN on a slab", "program": "dft", "known_error": "In our r²SCAN tests, work functions were 0.2 eV too low on average and up to 0.7 (37 faces of 16 crystals), and five elements' mean surface energies within 21% of measurement; compounds' are untested."}, "notes": ["The slab has no spin, so any moment that Ni would take up at the face is left out.", "The surface stress is rough: in our test on one face of a metal, it went from 0.8 to 1.9 N/m with the mesh and the thickness.", "The cut breaks 15.9 Ba–Ge (3.50 Å), 8.0 Ba–Ba (3.88 Å) and 8.0 Ba–Ni (3.75 Å) bonds per nm², for the two new faces together.", "The slab is bare and stoichiometric. A learned potential (PET-OMat) chose its cut and starting positions, from which r²SCAN relaxed it. A reconstruction may have been missed, and no other thickness was tried."], "values": {"surface_energy_J_per_m2": 0.56, "work_function_eV": 2.2, "tensile_surface_stress_averaged_over_directions_N_per_m": 0.6, "outer_atoms_move_out_from_slab_middle_A": {"Ba": -0.09}}, "structure": {"cell": {"a": 6.014, "b": 4.175, "c": 12.05}, "sites": [["Ba", "4c", 0.1184, 0.25, 0.1484], ["Ni", "4c", 0.0944, 0.25, 0.4594], ["Ge", "4c", 0.3716, 0.25, 0.8811]], "relaxed_in": "r²SCAN", "starting_structure": "a measured one from the Crystallography Open Database", "slab": {"atoms": 12, "thickness_A": 12.1, "surface_cell": {"a": 4.17, "b": 6.01, "gamma": 90.0}}}, "ground_state": {"method": "r²SCAN", "program": "dft", "energy_above_hull_meV_per_atom": 0, "magnetic_order": "none"}, "run_times": {"this_property": ["The learned potential PET-OMat, first guess at the structure, which DFT may not use (12 atoms): 13 s on 4 vCPUs (AMD EPYC).", "The learned potential PET-OMat, screening and relaxations of candidate slabs, 3 runs (at most 112 atoms): from 38 s (1 face) to 2.8 min (13 faces) on 16 vCPUs, summing to 4.5 min.", "r²SCAN relaxation in a fixed cell, 3 runs (cell with vacuum, 5 steps): from 35 s (12 atoms, 54 k-points) to 59 s (24 atoms, 27 k-points) on 16 vCPUs (AMD EPYC), summing to 2.4 min.", "r²SCAN single point (12 atoms, 117 k-points, cell with vacuum): 95 s on 4 vCPUs (AMD EPYC).", "r²SCAN single point, 5 runs: from 24 s (12 atoms, 715 k-points) to 56 s (24 atoms, 65 k-points, cell with vacuum) on 16 vCPUs (AMD EPYC), summing to 3.1 min.", "Together these used 2.8 vCPU-hours.", "These runs were for 3 cuts of its faces together."]}}